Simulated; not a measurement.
{"formula": "Sr2IrNbO6", "space_group": "P2_1/m", "property": "spin–orbit splittings at the band edges", "method": {"name": "r²SCAN with spin–orbit coupling", "program": "dft", "known_error": "In our tests on 11 semiconductors with no atom heavier than tellurium, r²SCAN's split-off energies were typically 5% under the measured ones (in Carrier and Wei, arXiv:cond-mat/0403409), while its gaps are usually too narrow, and its spin splittings have had only one test against measurement (Sakano et al., arXiv:1205.3005)."}, "notes": ["The bands, and so the gap, were made self-consistent with spin–orbit coupling, with no atom moved.", "The crystal has an inversion, which with time reversal keeps every level twofold, so no band's spins are split.", "Coordinates of k are in the reciprocal axes of the conventional cell.", "The remaining notes are on the crystal's structure and ground state.", "With spin–orbit coupling a gap in r²SCAN is usually too narrow, so it needn't be nearer the real one than the gap without."], "caution": "The crystal's structure or ground state is in some doubt; see the notes after the results.", "structure": {"cell": {"a": 5.602, "b": 8.011, "c": 5.639, "beta": 89.75}, "sites": [["Sr", "2e", 0.0011, 0.25, 0.5077], ["Sr", "2e", 0.5069, 0.25, 0.0044], ["Ir", "2a", 0, 0, 0], ["Nb", "2d", 0.5, 0, 0.5], ["O", "2e", 0.5221, 0.25, 0.4586], ["O", "2e", 0.9458, 0.25, 0.0785], ["O", "4f", 0.2452, 0.5092, 0.2641], ["O", "4f", 0.2639, 0.0352, 0.7541]], "relaxed_in": "r²SCAN", "starting_structure": "a calculated one from the Open Quantum Materials Database"}, "values": {"r²SCAN_gap_without_the_coupling_eV": 0.94, "r²SCAN_gap_with_the_coupling_eV": 0.81, "valence_top_at": "zone-boundary point k = (0.5, 0, 0.5)", "conduction_bottom_at": "zone-boundary point k = (0.5, 0, 0)", "valence_spin_splitting_meV": 0, "valence_spin_splitting_coefficient_α_eV_Å": 0, "conduction_spin_splitting_meV": 0, "conduction_spin_splitting_coefficient_α_eV_Å": 0}, "ground_state": {"method": "r²SCAN", "program": "dft", "energy_above_hull_meV_per_atom": 31, "magnetic_order": "none"}, "notes_on_the_results": {"notes": ["Without the coupling, neither edge is a threefold level that lies clear of the other bands, so no split-off energy is given.", "The remaining notes are on the crystal's structure and ground state.", "In our tests on compounds of Rh, Ir, Pd, Pt or Au with oxygen or a halogen, so narrow a gap in r²SCAN was typically 45 to 65% narrower than HSE06's, which may itself be too wide."]}, "run_times": {"this_property": ["r²SCAN+SOC single point with band energies (20 atoms, 72 k-points, with a search for the band edges over many further k-points): 21 s on 16 vCPUs (AMD EPYC)."]}}